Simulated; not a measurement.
{"formula": "Cs2PrSmSe4", "space_group": "P2/m", "property": "relaxed structure and formation energy", "method": {"name": "r²SCAN+rVV10", "program": "our DFT code"}, "notes": ["A learned potential took the relaxation's first steps, and DFT finished it. No distortion of lower symmetry was looked for, except any that an order of spins or orbitals brings, so the crystal may be unstable against one.", "The hull is built from a list of measured and predicted phases of these elements, in the same method. Most of those were relaxed by a learned potential and then loosely by DFT, which in a few left the potential's cell as it was.", "A label such as Cs1 counts that element's sites, in the structure's order.", "The formation energy is relative to bcc Cs, double hcp Pr, rhombohedral Sm and trigonal Se.", "Our list of phases has no other structure of this formula, so none was compared.", "Pr and Sm are calculated as trivalent, with their 4f electrons held in the core, so those moments and levels are left out. Their PAW files are pslibrary's, regenerated with an added f projector that was set by agreement with VASP.", "Holding 4f in the core leaves false steps in formation energy from one lanthanide to the next. The energy above the hull mostly cancels these steps. A frozen 4f shell overstates the lanthanides' contraction. In our r²SCAN tests against measured cells, insulators' volumes were typically 2% too large with Pr or Nd and 1 to 2% too small with Dy to Tm, against 0.5% too large with Y, La or Lu. Sm's empty 4f level may really lie below the conduction band, and narrow the gap.", "The gap in r²SCAN+rVV10 is usually too narrow, unless a real 4f level lies inside it."], "structure": {"cell": {"a": 7.513, "b": 4.339, "c": 8.71, "beta": 106.69}, "sites": [["Cs", "1a", 0, 0, 0], ["Cs", "1e", 0.5, 0.5, 0], ["Pr", "1f", 0, 0.5, 0.5], ["Sm", "1g", 0.5, 0, 0.5], ["Se", "2m", 0.2356, 0, 0.6929], ["Se", "2n", 0.2745, 0.5, 0.3091]], "relaxed_in": "r²SCAN+rVV10", "before_relaxation": {"source": "a calculated one from the Alexandria database", "space_group": "P2/m", "cell": {"a": 7.612, "b": 4.394, "c": 8.781, "beta": 106.77}, "sites": [["Cs", "1a", 0, 0, 0], ["Cs", "1e", 0.5, 0.5, 0], ["Pr", "1f", 0, 0.5, 0.5], ["Sm", "1g", 0.5, 0, 0.5], ["Se", "2m", 0.2345, 0, 0.691], ["Se", "2n", 0.2744, 0.5, 0.3107]]}}, "values": {"formation_energy_eV_per_atom": -2.03, "energy_above_hull_meV_per_atom": 3, "band_gap_eV": 2.07, "gap_is_direct": true, "least_direct_gap_eV": 2.07, "density_g_per_cm3": 5.33, "volume_Å3_per_atom": 34.0, "magnetic_order_without_4f_moments": "none", "dimensions_of_bonding": 3, "is_polar": false, "nearest_neighbours_Å": {"Sm–Se": 2.95, "Pr–Se": 2.99, "Cs–Se": 3.57}, "neighbours": {"Cs1": "6 Se at 3.61 Å", "Cs2": "6 Se at 3.57 Å", "Pr": "6 Se (4 at 2.99 and 2 at 3.00 Å) [PrSe₆ octahedron, angles 85 to 95°]", "Sm": "6 Se at 2.95 Å [SmSe₆ octahedron, angles 85 to 95°]", "Se1": "1 Sm at 2.95 Å, 2 Pr at 2.99 Å and 3 Cs (2 at 3.57 and 1 at 3.61 Å)", "Se2": "2 Sm at 2.95 Å, 1 Pr at 3.00 Å and 3 Cs (1 at 3.57 and 2 at 3.61 Å)"}, "lowest_mixture_of_other_formulas": [{"formula": "CsPrSe2", "space_group": "P6_3/mmc", "share_of_atoms": 0.5, "formation_energy_eV_per_atom": -2.025, "structure_is_by_analogy": true}, {"formula": "CsSmSe2", "space_group": "R-3m", "share_of_atoms": 0.5, "formation_energy_eV_per_atom": -2.04, "structure_is_by_analogy": true}], "energy_above_that_mixture_meV_per_atom": 3}, "notes_on_the_results": {"notes": ["Through its 6 Se, Pr shares edges with 2 Pr and 4 Sm. Through its 6 Se, Sm shares edges with 4 Pr and 2 Sm. That count leaves out Cs.", "No moments survive from a start with parallel spins.", "The band gap is direct, at Γ. The conduction bands are as low at the zone-boundary point k = (0.5, 0.5, −0.5), to within 0.01 eV. Here k is in the reciprocal axes of the conventional cell."], "on_the_method": {"known_error": "On compounds with a large volume per atom in our tests, it missed measured formation enthalpies by 0.06 eV per atom and volumes by 1.7% on average. Its competing phases and elements may have used any of our builds. Put on one zero, their energies agreed within 0.13 meV per atom in nine of ten, but about one magnetic run in fifty ended in another state."}}, "run_times": {"relaxation_and_ground_state": ["The learned potential PET-OMat, first guess at the structure, which DFT may not use (8 atoms): 10 s on 4 vCPUs (AMD EPYC).", "Our DFT code, r²SCAN+rVV10 single point, 2 runs (8 atoms): 22 s (36 k-points, spin-polarised) and 40 s (140 k-points) on 4 vCPUs (Intel Xeon).", "Our DFT code, r²SCAN+rVV10 relaxation (8 atoms, 36 k-points, 4 steps): 18 s on 4 vCPUs (Intel Xeon).", "Our DFT code, r²SCAN+rVV10 single point with band energies (8 atoms, 36 k-points, bands at 96 k-points): 18 s on 16 vCPUs (Intel Xeon).", "Our DFT code, r²SCAN+rVV10 single point with band energies (8 atoms, 36 k-points, bands at 21 k-points): 14 s on 4 vCPUs (Intel Xeon).", "Together these used 12 vCPU-minutes."]}}